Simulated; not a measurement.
{"formula": "CaZr4(PO4)6", "space_group": "R-3", "property": "vacancy", "of": {"defect": "Zr vacancy", "charge": 0}, "method": {"name": "r²SCAN supercell, relaxed in a fixed cell", "program": "dft", "known_error": "In 25 pure metals the vacancy's energy was 0.3 eV from the measured one on average and up to 1.1 eV off, and five vacancies other than O's in compounds with a gap were 0.2 to 1.1 eV too low; no alloy or metallic compound was checked, and of magnetic compounds only two oxides, whose O vacancies were 0.3 and 0.9 eV too high."}, "notes": ["Only the neutral defect was calculated, though in a crystal with a gap a charged one may cost less.", "An element's sites are numbered in the order in which the structure lists them.", "The remaining notes are on the crystal's structure and ground state.", "The gap in r²SCAN is typically 20 to 30% too narrow, by our tests."], "structure": {"cell": {"a": 8.857, "c": 22.641}, "sites": [["Ca", "3a", 0, 0, 0], ["Zr", "6c", 0, 0, 0.1485], ["Zr", "6c", 0, 0, 0.3613], ["P", "18f", 0.0109, 0.293, 0.7469], ["O", "18f", 0.0086, 0.1964, 0.8036], ["O", "18f", 0.0131, 0.8302, 0.917], ["O", "18f", 0.0406, 0.2132, 0.4096], ["O", "18f", 0.042, 0.2088, 0.6932]], "relaxed_in": "r²SCAN", "starting_structure": "a calculated one from the Materials Project"}, "values": {"formation_energy_with_its_atom_put_in_its_element_eV": null, "element_as": null, "change_of_net_moment_muB": null}, "ground_state": {"method": "r²SCAN", "program": "dft", "energy_above_hull_meV_per_atom": 0, "magnetic_order": "none"}, "notes_on_the_results": {"notes": ["Its energy isn't settled. Of the 107 atoms over 5.2 Å away, it moves 3 by more than the 0.5 Å that is allowed. The largest such move is Ca's 0.77 Å, so the supercell may be too small for it, or the crystal unstable. In a supercell of 140 atoms that repeats every 12.7 Å, the calculation gave 17.46 eV for the vacancy on Zr1, against ω-Zr (space group P6/mmm, lower in r²SCAN than its usual form). A lone vacancy's energy in this crystal may be very different, so nothing here counts as a value. A learned potential (PET-OMat) gave DFT its first guess. Eight further starting structures for DFT, on one of the sites, had a new bond or two between the vacancy's anions, or one anion moved into the empty site. One of the second kind gave the lowest form. Such a starting structure might lower another site too."]}, "run_times": {"this_property": ["The learned potential PET-OMat, relaxations of a supercell with a vacancy (139 atoms, 2 defect positions): 6.1 min on 16 vCPUs (AMD EPYC).", "r²SCAN relaxation in a fixed cell, 23 runs (4 k-points): from 37 s (139 atoms, 8 steps) to 3.7 min (139 atoms, spin-polarised, 11 steps) on 16 vCPUs (AMD EPYC), summing to 48 min.", "r²SCAN single point, 38 runs: from 11 s (35 atoms, 108 k-points) to 3.1 min (139 atoms, 4 k-points, spin-polarised) on 16 vCPUs, summing to 48 min.", "r²SCAN single point (35 atoms, 16 k-points): 10 s on 4 vCPUs (AMD EPYC).", "Together these used 27 vCPU-hours.", "Its runs, timed or not, include those on the perfect crystal, but not any shared ones behind its element's energy."]}}